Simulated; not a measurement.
{"formula": "KAgScCl5", "space_group": "C2/c", "property": "relaxed structure and formation energy", "method": {"name": "r²SCAN+rVV10", "program": "dft"}, "notes": ["The hull is built from a list of measured and predicted phases of these elements, in the same method. Most of those were relaxed by a learned potential and then loosely by DFT, which in a few left the potential's cell as it was.", "In our tests the cohesive energies of 22 transition metals missed by 0.4 eV per atom on average, and a compound carries its elements' errors in proportion.", "A label such as Cl1 counts that element's sites, in the structure's order.", "The formation energy is relative to bcc K, fcc Ag, hcp Sc (ferromagnetic in r²SCAN+rVV10, unlike the real metal; the moments lower that metal by about 40 meV per Sc atom) and Cl₂ molecules.", "Our list of phases has no other structure of this formula, so none was compared.", "r²SCAN+rVV10 puts Cu's and Ag's filled d levels too high, so such a compound's gap is typically 1 to 2 eV too narrow, and can close."], "structure": {"cell": {"a": 8.028, "b": 11.784, "c": 9.293, "beta": 105.87}, "sites": [["K", "4e", 0, 0.3555, 0.25], ["Ag", "4e", 0, 0.6655, 0.25], ["Sc", "4a", 0, 0, 0], ["Cl", "4e", 0, 0.0825, 0.25], ["Cl", "8f", 0.1158, 0.1853, 0.5997], ["Cl", "8f", 0.1963, 0.4364, 0.9734]], "relaxed_in": "r²SCAN+rVV10", "before_relaxation": {"source": "a calculated one from the Alexandria database", "space_group": "C2/c", "cell": {"a": 8.442, "b": 12.204, "c": 9.76, "beta": 110.7}, "sites": [["K", "4e", 0, 0.339, 0.25], ["Ag", "4e", 0, 0.6886, 0.25], ["Sc", "4a", 0, 0, 0], ["Cl", "4e", 0, 0.0616, 0.25], ["Cl", "8f", 0.0997, 0.1897, 0.5817], ["Cl", "8f", 0.1983, 0.447, 0.9397]]}}, "values": {"formation_energy_eV_per_atom": -1.984, "energy_above_hull_meV_per_atom": 41, "cohesive_energy_eV_per_atom": 3.84, "band_gap_eV": 3.02, "gap_is_direct": true, "least_direct_gap_eV": 3.02, "density_g_per_cm3": 2.9, "volume_Å3_per_atom": 26.43, "magnetic_order": "none", "dimensions_of_bonding": 3, "is_polar": false, "nearest_neighbours_Å": {"Sc–Cl": 2.45, "Ag–Cl": 2.54, "K–Cl": 3.06}, "neighbours": {"K": "9 Cl at 3.06 to 3.71 Å and 1 Ag at 3.65 Å", "Ag": "4 Cl (2 at 2.54 and 2 at 2.57 Å) [AgCl₄, with angles of 94, 97, 122 and 124°]", "Sc": "6 Cl (2 at 2.45, 2 at 2.50 and 2 at 2.52 Å) [ScCl₆ octahedron, angles 85 to 95°]", "Cl1": "2 Sc at 2.52 Å (135° apart) and 1 K at 3.22 Å", "Cl2": "1 Sc at 2.45 Å, 1 Ag at 2.57 Å (Sc–Cl–Ag 131°) and 2 K at 3.06 and 3.71 Å", "Cl3": "1 Sc at 2.50 Å, 1 Ag at 2.54 Å (Sc–Cl–Ag 126°) and 2 K at 3.32 and 3.50 Å"}, "lowest_mixture_of_other_formulas": [{"formula": "K2AgScCl6", "space_group": "P2_1/c", "share_of_atoms": 0.625, "formation_energy_eV_per_atom": -2.101, "structure_is_from": "Alexandria"}, {"formula": "ScCl3", "space_group": "R-3", "share_of_atoms": 0.25, "formation_energy_eV_per_atom": -2.51, "structure_is_from": "the Materials Project"}, {"formula": "AgCl", "space_group": "Fm-3m", "share_of_atoms": 0.125, "formation_energy_eV_per_atom": -0.673, "structure_is_from": "the Materials Project"}], "energy_above_that_mixture_meV_per_atom": 41}, "notes_on_the_results": {"notes": ["DFT reaches this structure both by itself and after a learned potential has taken the relaxation's first steps. No distortion of lower symmetry was looked for, except any that an order of spins or orbitals brings, so the crystal may be unstable against one.", "Through its 4 Cl, Ag shares corners with 4 Sc. Through its 6 Cl, Sc shares corners with 4 Ag and 2 Sc (Sc–Cl–Sc 135°). That count leaves out K.", "No moments survive from a start with parallel spins.", "The band gap is direct, at Γ."], "on_the_method": {"known_error": "On compounds with a large volume per atom in our tests, it missed measured formation enthalpies by 0.06 eV per atom and volumes by 1.7% on average. Its competing phases and elements may have used any of our builds. Put on one zero, their energies agreed within 0.13 meV per atom in nine of ten, but about one magnetic run in fifty ended in another state."}}, "run_times": {"relaxation_and_ground_state": ["The learned potential PET-MAD, first guess at the structure, which DFT may not use (16 atoms): 9 s on 4 vCPUs (AMD EPYC).", "r²SCAN+rVV10 single point, 3 runs (16 atoms): from 5 s (96 k-points) to 13 s (3×3×3 k-mesh, spin-polarised) on 16 vCPUs, summing to 27 s.", "r²SCAN+rVV10 relaxation, 3 runs (16 atoms): from 5 s (18 k-points, 2 steps) to 15 s (16 k-points, 6 steps) on 16 vCPUs (Intel Xeon), summing to 32 s.", "r²SCAN+rVV10 single point with band energies (16 atoms, 24 k-points, bands at 55 k-points): 14 s on 16 vCPUs (Intel Xeon).", "r²SCAN+rVV10 single point with band energies (16 atoms, 24 k-points, bands at 5 k-points): 17 s on 4 vCPUs (Intel Xeon).", "Together these used 21 vCPU-minutes."]}}